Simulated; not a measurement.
{"formula": "LiEu2Fe2N3", "space_group": "C2/c", "property": "band gap", "method": {"name": "HSE06, without phonons or spin–orbit coupling", "program": "our DFT code", "known_error": "In our tests on three rock-salt chalcogenides of divalent europium, HSE06's gap was 1 to 1.5 eV narrower than the measured one, and we have no test on its other compounds."}, "notes": ["The least direct gap is taken within one spin.", "With divalent europium this gap depends on the code: VASP's is usually about 0.3 eV narrower than our DFT code's.", "HSE06's band edges were sought on its k-mesh, at points where the ground state's bands lie at or near their edges, and where its own levels pointed to a narrower gap. So a place that symmetry doesn't fix is usually taken from those bands, and is only rough.", "HSE06 can open a false gap in a magnetic chalcogenide, pnictide or intermetallic compound of V, Cr, Fe, Co or Ni that is really a metal, or make a real gap far too wide: in one of our tests three times the measured one.", "HSE06 with spin–orbit coupling isn't set up here for magnets.", "Coordinates of k are in the reciprocal axes of the conventional cell.", "The remaining notes are on the crystal's structure and ground state.", "r²SCAN can make the volume of a compound of divalent Eu 5% too small. It also binds trivalent Eu too weakly, by about 0.6 eV for each Eu atom beyond its usual error, in our test against measurement.", "r²SCAN can give a metal moments that are too large, or that the real one lacks, and can choose the wrong order."], "caution": "The crystal's structure or ground state is in some doubt; see the notes after the results.", "structure": {"cell": {"a": 6.435, "b": 11.075, "c": 6.419, "beta": 93.31}, "sites": [["Li", "4e", 0, 0.1871, 0.25], ["Eu", "8f", 0.2436, 0.0672, 0.9041], ["Fe", "8f", 0.1277, 0.2972, 0.6069], ["N", "4e", 0, 0.5794, 0.25], ["N", "8f", 0.1388, 0.1343, 0.523]], "relaxed_in": "r²SCAN", "starting_structure": "a guess, made by putting other elements into another crystal's structure, and relaxing or resizing it with learned potentials"}, "values": {"band_gap_eV": 0.54, "gap_type": "indirect", "valence_top_at": "near k = (0.35, 0, −0.4)", "conduction_bottom_at": "near k = (0.21, 1, −0.45)", "least_direct_gap_eV": 0.69, "least_direct_gap_at": "near k = (0.57, 0, −0.39)", "band_gap_with_spin_orbit_eV": null}, "ground_state": {"method": "r²SCAN", "program": "our DFT code", "energy_above_hull_meV_per_atom": 0, "band_gap_eV": 0.0, "magnetic_order": "ferrimagnetic", "kind_of_order_is_decided_in_this_method": false}, "notes_on_the_results": {"notes": ["Both edges belong to the majority spin.", "The structure was relaxed as a metal's, since r²SCAN leaves it no gap.", "The remaining notes are on the crystal's structure and ground state.", "The magnetic order is undecided, since the lowest states are too close to rank with confidence.", "In its magnetic order, a distortion shifts atoms by up to 0.02 Å, which is averaged out in the structure that is given.", "r²SCAN puts europium's filled 4f states too high, which often closes a gap, and then makes its magnetic order unreliable. In that functional the crystal's electrons nearly fill whole bands, so the real one may well be a semiconductor."]}, "run_times": {"this_property": ["Our DFT code, HSE06 single point with band energies, 6 runs (16 atoms, 81 k-points, spin-polarised): from 82 s (bands at 10 k-points) to 2.8 min (bands at 11 k-points) on 16 vCPUs, summing to 11 min.", "Our DFT code, PBEsol+U single point, 2 runs (16 atoms, 12 k-points, spin-polarised): 11 to 13 s each on 4 vCPUs (Intel Xeon).", "Our DFT code, PBEsol+U search for the lowest filling of the orbitals (16 atoms, 12 k-points, spin-polarised, light settings): 40 s on 4 vCPUs (Intel Xeon).", "Together these used 3.1 vCPU-hours."]}}